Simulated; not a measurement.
{"formula": "Mn2Co4GaGe", "space_group": "R-3m", "property": "Bader charges", "method": {"name": "r²SCAN, with Bader's analysis of the density", "program": "our DFT code", "known_error": "In our tests on over 100 crystals, our DFT code's and VASP's mean charges of an element differed by 0.01 e in the median, and by about 0.3 e at most, in perchlorates, where our DFT code's match a calculation with all the electrons."}, "notes": ["Sites are numbered by element in the order of the structure's list, and are given only where an element's atoms differ by 0.05 e or more.", "A Bader charge is not an oxidation state: in a salt it's usually smaller, and in an alloy it also counts how the atoms share the space.", "Our own script averages the atoms' charges, and gives any maximum of the density on a bond between two like atoms of a non-metal or metalloid to those atoms.", "Electrons between the atoms, as in an electride, count as an atom's unless the density has a maximum there.", "The remaining notes are on the crystal's structure and ground state.", "r²SCAN can give a metal moments that are too large, or that the real one lacks, and can choose the wrong order."], "structure": {"cell": {"a": 4.016, "c": 19.672}, "sites": [["Mn", "6c", 0, 0, 0.2513], ["Co", "6c", 0, 0, 0.1261], ["Co", "6c", 0, 0, 0.3762], ["Ga", "3a", 0, 0, 0], ["Ge", "3b", 0, 0, 0.5]], "relaxed_in": "r²SCAN", "starting_structure": "a calculated one from the Materials Project"}, "values": {"mean_charges_e": {"Mn": 0.56, "Co": -0.32, "Ga": 0.22, "Ge": -0.07}, "charges_of_unlike_sites_e": {"Co1": -0.29, "Co2": -0.35}, "mean_basin_volumes_Å3": {"Mn": 10.1, "Co": 11.7, "Ga": 11.6, "Ge": 13.1}}, "ground_state": {"method": "r²SCAN", "program": "our DFT code", "energy_above_hull_meV_per_atom": 0, "magnetic_order": "ferromagnetic"}, "run_times": {"this_property": ["Our DFT code, r²SCAN single point with Bader charges (8 atoms, 864 k-points, spin-polarised): 89 s on 4 vCPUs (AMD EPYC)."]}}